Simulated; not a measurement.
{"formula": "Nb2W4Si5", "space_group": "Ibam", "property": "relaxed structure and formation energy", "method": {"name": "r²SCAN", "program": "our DFT code", "known_error": "On alloys and other crystals with few anions or none in our tests, it missed measured formation enthalpies by 0.05 eV per atom and volumes by 1.5% on average. Its competing phases and elements may have used any of our builds. Put on one zero, their energies agreed within 0.13 meV per atom in nine of ten, but about one magnetic run in fifty ended in another state."}, "notes": ["A learned potential took the relaxation's first steps, and DFT finished it. No distortion of lower symmetry was looked for, except any that an order of spins or orbitals brings, so the crystal may be unstable against one.", "The values with spin–orbit coupling rest on a further run, with no atom moved. All the others leave it out. In our tests on six compounds, our DFT code and VASP differed by 0.01 eV per atom on average in the coupling's effect on the formation energy.", "The hull is built from a list of measured and predicted phases of these elements, in the same method. Most of those were relaxed by a learned potential and then loosely by DFT, which in a few left the potential's cell as it was.", "In our tests the cohesive energies of 22 transition metals missed by 0.4 eV per atom on average, and a compound carries its elements' errors in proportion.", "The states at the Fermi level are averaged over about 0.1 eV.", "A label such as W1 counts that element's sites, in the structure's order.", "The formation energy is relative to bcc Nb, bcc W and diamond Si.", "Our list of phases has no other structure of this formula, so none was compared."], "values": {"formation_energy_eV_per_atom": -0.326, "energy_above_hull_meV_per_atom": 56, "cohesive_energy_eV_per_atom": 6.51, "band_gap_eV": 0.0, "states_at_fermi_level_per_eV_per_atom": 0.56, "unenhanced_sommerfeld_coefficient_mJ_per_K2_per_mol_of_atoms": 1.33, "density_g_per_cm3": 10.95, "volume_Å3_per_atom": 14.63, "magnetic_order": "none", "formation_energy_with_spin_orbit_eV_per_atom": -0.308, "band_gap_with_spin_orbit_eV": 0.0, "states_at_fermi_level_with_spin_orbit_per_eV_per_atom": 0.58, "dimensions_of_bonding": 3, "is_polar": false, "nearest_neighbours_Å": {"Si–Si": 2.41, "W–Si": 2.41, "Nb–Si": 2.66}, "neighbours": {"Nb": "7 Si at 2.66 to 2.86 Å, 7 W at 3.05 to 3.31 Å and 2 Nb at 3.16 Å", "W1": "6 Si (2 at 2.53, 2 at 2.57 and 2 at 2.64 Å), 4 W (2 at 2.55 and 2 at 3.13 Å) and 4 Nb (2 at 3.13 and 2 at 3.31 Å)", "W2": "7 Si (5 at 2.41 to 2.54 and 2 at 2.86 Å), 3 Nb (2 at 3.05 and 1 at 3.18 Å) and 4 W (2 at 3.13 and 2 at 3.24 Å)", "Si1": "4 W at 2.54 Å, 2 Si at 2.55 Å and 4 Nb at 2.81 Å", "Si2": "3 Si (1 at 2.41 and 2 at 2.83 Å), 6 W (4 at 2.41 to 2.54 and 2 at 2.86 Å) and 1 Nb at 2.66 Å", "Si3": "5 W (1 at 2.48, 2 at 2.57 and 2 at 2.64 Å), 4 Nb (1 at 2.73, 1 at 2.76 and 2 at 2.86 Å) and 2 Si at 2.92 Å"}, "lowest_mixture_of_other_formulas": [{"formula": "Nb2W3Si3", "space_group": "I4/m", "share_of_atoms": 0.463, "formation_energy_eV_per_atom": -0.408, "structure_is_from": "our own calculations"}, {"formula": "W3Si4", "space_group": "I4/mmm", "share_of_atoms": 0.405, "formation_energy_eV_per_atom": -0.27, "structure_is_from": "Alexandria"}, {"formula": "Nb4WSi3", "space_group": "I4/mcm", "share_of_atoms": 0.132, "formation_energy_eV_per_atom": -0.634, "structure_is_from": "our own calculations"}], "energy_above_that_mixture_meV_per_atom": 56}, "structure": {"cell": {"a": 7.752, "b": 16.297, "c": 5.095}, "sites": [["Nb", "8j", 0.1202, 0.1426, 0], ["W", "8g", 0, 0.3081, 0.25], ["W", "8j", 0.2475, 0.4385, 0], ["Si", "4a", 0, 0, 0.25], ["Si", "8j", 0.0801, 0.5633, 0], ["Si", "8j", 0.2048, 0.788, 0]], "relaxed_in": "r²SCAN", "before_relaxation": {"source": "a guess, made by putting other elements into another crystal's structure, and relaxing or resizing it with learned potentials", "space_group": "Ibam", "cell": {"a": 7.749, "b": 16.257, "c": 5.082}, "sites": [["Nb", "8j", 0.1211, 0.1418, 0], ["W", "8g", 0, 0.3076, 0.25], ["W", "8j", 0.2469, 0.4378, 0], ["Si", "4a", 0, 0, 0.25], ["Si", "8j", 0.0818, 0.5637, 0], ["Si", "8j", 0.2049, 0.7872, 0]]}}, "notes_on_the_results": {"notes": ["The relaxed crystal is itself among the listed phases, one built by analogy with a form of Nb₂Cr₄Si₅.", "No lower state came from starting with parallel or opposed spins."]}, "run_times": {"relaxation_and_ground_state": ["The learned potential PET-MAD, first guess at the structure, which DFT may not use (22 atoms): 9 s on 4 vCPUs (AMD EPYC).", "Our DFT code, r²SCAN single point, 2 runs (22 atoms): 35 s (120 k-points, light settings) and 41 s (36 k-points, spin-polarised) on 4 vCPUs (Intel Xeon).", "Our DFT code, r²SCAN single point, 9 runs: from 19 s (22 atoms, 320 k-points) to 53 s (44 atoms, 60 k-points, spin-polarised, light settings) on 16 vCPUs (Intel Xeon), summing to 4.2 min.", "Our DFT code, r²SCAN relaxation (22 atoms, 135 k-points, 5 steps): 27 s on 16 vCPUs (Intel Xeon).", "Our DFT code, r²SCAN single point with band energies (22 atoms, 135 k-points, bands at 136 k-points): 18 s on 16 vCPUs (Intel Xeon).", "Our DFT code, r²SCAN single point with density of states (22 atoms, 72 k-points, 576-point k-mesh for the density of states): 24 s on 16 vCPUs (Intel Xeon).", "Our DFT code, r²SCAN+SOC single point with density of states (22 atoms, 72 k-points, 576-point k-mesh for the density of states): 82 s on 16 vCPUs (Intel Xeon).", "Together these used 1.9 vCPU-hours."]}}